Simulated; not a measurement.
{"formula": "C13H14Cl2N2Zn", "space_group": "P2_1/m", "property": "refractive index and optical absorption", "method": {"name": "r²SCAN+rVV10 by independent particles, moved to HSE06's gap, without excitons, local fields, phonons or spin–orbit coupling", "program": "dft", "known_error": "In our tests on 54 crystals with direct gaps over 1.2 eV, it missed the refractive index measured below the gap by 3% on average, while Abbe numbers were about a quarter too high, and absorption near the edge was often only half the measured."}, "notes": ["Local fields would lower the index and the absorption most for light polarised perpendicular to its chains.", "The onsets rest on HSE06's gap, which is too narrow in such halides, and leave out excitons, which lower a real edge and so take back part of that error. In our tests on five, that gap lay from 1.5 eV under the measured edge of absorption to 0.3 above it.", "The remaining notes are on the crystal's structure and ground state.", "The gap in r²SCAN+rVV10 is typically 20 to 30% too narrow, by our tests."], "structure": {"cell": {"a": 5.029, "b": 12.761, "c": 10.31, "beta": 93.26}, "sites": [["N", "4f", 0.2572, 0.1177, 0.2383], ["H", "2e", 0.0278, 0.25, 0.8368], ["H", "2e", 0.8882, 0.25, 0.676], ["H", "4f", 0.032, 0.1454, 0.0681], ["H", "4f", 0.1807, 0.5794, 0.4489], ["H", "4f", 0.2697, 0.0058, 0.9055], ["H", "4f", 0.2883, 0.1546, 0.6037], ["H", "4f", 0.4174, 0.1485, 0.7672], ["H", "4f", 0.4604, 0.079, 0.41], ["Zn", "2e", 0.4751, 0.25, 0.2182], ["C", "2e", 0.0767, 0.25, 0.7347], ["C", "4f", 0.0583, 0.094, 0.1515], ["C", "4f", 0.0694, 0.0555, 0.7251], ["C", "4f", 0.1089, 0.5092, 0.8333], ["C", "4f", 0.1412, 0.5306, 0.3638], ["C", "4f", 0.2341, 0.151, 0.7051], ["C", "4f", 0.2969, 0.056, 0.343], ["Cl", "2e", 0.5574, 0.25, 0.007], ["Cl", "2e", 0.7689, 0.25, 0.3899]], "relaxed_in": "r²SCAN+rVV10", "starting_structure": "a measured one from the Crystallography Open Database"}, "values": {"refractive_index_at_long_wavelengths": 1.74, "electronic_permittivity": 3.03, "refractive_index_at_589_nm": 1.78, "refractive_index_at_589_nm_by_polarisation": {"at 35° from a": 1.67, "along b": 1.8, "at 39° from c": 1.86}, "birefringence_at_long_wavelengths": 0.169, "birefringence_at_589_nm": 0.185, "abbe_number": 29, "onset_of_direct_absorption_at_1_per_μm_eV": 4.98, "onset_above_band_gap_eV": 0.17, "onset_of_direct_absorption_at_10_per_μm_eV": 5.25, "direct_absorption_at_589_nm_per_μm": 0, "efficiency_of_an_ideal_solar_cell_0.5_μm_thick_by_direct_absorption_percent": 0.0}, "ground_state": {"method": "r²SCAN+rVV10", "program": "dft", "energy_above_hull_meV_per_atom": 150, "magnetic_order": "none"}, "notes_on_the_results": {"notes": ["Every transition is moved up by 0.94 eV, which makes the least direct gap 4.90 eV, as in HSE06. The band gap in HSE06 is 4.81 eV, and without phonons nothing is absorbed between the two.", "The transition across r²SCAN+rVV10's least direct gap, at Γ, is weak: its Kane energy 2|p|²/m is 0.28 eV, as a mean over polarisations. That is summed over the 2 transitions within about 0.03 eV of the lowest. The first transition at that point whose mean Kane energy is 1 eV or more lies 0.30 eV higher.", "Some polarisation reaches 1 per μm at 4.90 eV, and at 5.14 eV all of them do, a spread of 0.23 eV. The first polarisation lies at 27° from a and the last at 29° from c, 85° apart.", "Up to 12 eV, the mean ε₂, smoothed, has a peak of 4.4 at 5.9 eV.", "The remaining notes are on the crystal's structure and ground state.", "Its volume ends 7% smaller than in the measured structure from which it began. The calculation leaves out thermal and zero-point expansion."]}, "run_times": {"this_property": ["HSE06 single point with band energies (64 atoms, 8 k-points, bands at 5 k-points): 39 s on 32 vCPUs (AMD EPYC).", "r²SCAN+rVV10 single point with independent-particle optics, 2 runs (64 atoms, 36 k-points): 38 s (1 k-point for the optics, 98 empty bands) and 7.4 min (158 empty bands) on 16 vCPUs (AMD EPYC).", "Together these used 2.5 vCPU-hours."]}}